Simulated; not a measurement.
{"formula": "KNaZnCl4", "space_group": "P2_1/m", "property": "spin–orbit splittings at the band edges", "method": {"name": "r²SCAN with spin–orbit coupling", "program": "dft", "known_error": "In our tests on 11 semiconductors with no atom heavier than tellurium, r²SCAN's split-off energies were typically 5% under the measured ones (in Carrier and Wei, arXiv:cond-mat/0403409), while its gaps are usually too narrow, and its spin splittings have had only one test against measurement (Sakano et al., arXiv:1205.3005)."}, "notes": ["The bands, and so the gap, were made self-consistent with spin–orbit coupling, with no atom moved.", "The crystal has an inversion, which with time reversal keeps every level twofold, so no band's spins are split.", "The remaining notes are on the crystal's structure and ground state.", "The gap of a halide in r²SCAN+rVV10 is typically 25 to 35% too narrow, by our tests."], "structure": {"cell": {"a": 6.621, "b": 6.853, "c": 8.236, "beta": 107.39}, "sites": [["K", "2e", 0.2443, 0.25, 0.0564], ["Na", "2e", 0.2204, 0.25, 0.5549], ["Zn", "2e", 0.7672, 0.25, 0.6769], ["Cl", "2e", 0.5504, 0.25, 0.411], ["Cl", "2e", 0.5786, 0.25, 0.8636], ["Cl", "4f", 0, 0.4974, 0.2722]], "relaxed_in": "r²SCAN+rVV10", "starting_structure": "a calculated one from the Alexandria database"}, "values": {"r²SCAN_gap_without_the_coupling_eV": 5.21, "r²SCAN_gap_with_the_coupling_eV": 5.2, "valence_top_at": "Γ", "conduction_bottom_at": "Γ", "valence_spin_splitting_meV": 0, "valence_spin_splitting_coefficient_α_eV_Å": 0, "conduction_spin_splitting_meV": 0, "conduction_spin_splitting_coefficient_α_eV_Å": 0}, "ground_state": {"method": "r²SCAN+rVV10", "program": "dft", "energy_above_hull_meV_per_atom": 16, "magnetic_order": "none"}, "notes_on_the_results": {"notes": ["Without the coupling, neither edge is a threefold level that lies clear of the other bands, so no split-off energy is given."]}, "run_times": {"this_property": ["r²SCAN single point (14 atoms, 24 k-points): 5 s on 4 vCPUs (AMD EPYC).", "r²SCAN single point (14 atoms, 120 k-points): 8 s on 16 vCPUs (Intel Xeon).", "r²SCAN single point with band energies (14 atoms, 24 k-points, bands at 84 k-points): 6 s on 16 vCPUs (AMD EPYC).", "r²SCAN single point with band energies (14 atoms, 24 k-points, bands at 16 k-points): 14 s on 4 vCPUs (Intel Xeon).", "r²SCAN+SOC single point with band energies (14 atoms, 24 k-points, with a search for the band edges over many further k-points): 21 s on 16 vCPUs (Intel Xeon).", "Together these used 11 vCPU-minutes."]}}